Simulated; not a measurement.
{"formula": "Ba2ZrTiS6", "space_group": "R-3m", "property": "electric field gradients and quadrupole couplings", "method": {"name": "r²SCAN", "program": "dft", "known_error": "In our tests on 74 crystals, 83 quadrupole couplings of various elements lay typically 10% from the measured ones, and within 25% four times in five, though small ones can be far off."}, "notes": ["The gradients are for atoms at rest. Vzz is the tensor's principal value of largest size. A coupling is the size of eQVzz/h, for the isotope's tabulated quadrupole moment Q (Stone, IAEA, INDC(NDS)-0833, 2021). A site's number counts its element's sites in the structure's order."], "caution": "The crystal's structure or ground state is in some doubt; see the notes after the results.", "structure": {"cell": {"a": 6.932, "c": 35.149}, "sites": [["Ba", "6c", 0, 0, 0.1271], ["Ba", "6c", 0, 0, 0.2918], ["Zr", "6c", 0, 0, 0.4128], ["Ti", "3a", 0, 0, 0], ["Ti", "3b", 0, 0, 0.5], ["S", "18h", 0.1618, 0.8382, 0.0397], ["S", "18h", 0.1646, 0.8354, 0.459]], "relaxed_in": "r²SCAN", "starting_structure": "a calculated one from the Alexandria database"}, "values": {"sites": {"Ba1": {"Vzz_1e21_V_per_m2": 3.58, "asymmetry": 0.0, "isotope": "137Ba", "quadrupole_coupling_size_MHz": 20.5, "highest_NQR_line_MHz": 10.2}, "Ba2": {"Vzz_1e21_V_per_m2": 2.32, "asymmetry": 0.0, "isotope": "137Ba", "quadrupole_coupling_size_MHz": 13.2, "highest_NQR_line_MHz": 6.61}, "Zr": {"Vzz_1e21_V_per_m2": -2.63, "asymmetry": 0.0, "isotope": "91Zr", "quadrupole_coupling_size_MHz": 11.2, "highest_NQR_line_MHz": 3.35}, "Ti1": {"Vzz_1e21_V_per_m2": -0.099, "asymmetry": 0.0, "Vzz_axis": "along c", "isotope": "49Ti", "quadrupole_coupling_size_MHz": 0.592, "highest_NQR_line_MHz": 0.127}, "Ti2": {"Vzz_1e21_V_per_m2": -1.63, "asymmetry": 0.0, "Vzz_axis": "along c", "isotope": "49Ti", "quadrupole_coupling_size_MHz": 9.76, "highest_NQR_line_MHz": 2.09}, "S1": {"Vzz_1e21_V_per_m2": 1.54, "asymmetry": 0.03, "isotope": "33S", "quadrupole_coupling_size_MHz": 2.59, "highest_NQR_line_MHz": 1.29}, "S2": {"Vzz_1e21_V_per_m2": -2.41, "asymmetry": 0.64, "isotope": "33S", "quadrupole_coupling_size_MHz": 4.05, "highest_NQR_line_MHz": 2.16}}}, "ground_state": {"method": "r²SCAN", "program": "dft", "energy_above_hull_meV_per_atom": 41, "magnetic_order": "none"}, "notes_on_the_results": {"notes": ["The remaining notes are on the crystal's structure and ground state.", "In r²SCAN, a gap as narrow as this crystal's is often half the real one, or less."]}, "run_times": {"this_property": ["r²SCAN single point with electric field gradients (20 atoms, 108 k-points): 23 s on 4 vCPUs (AMD EPYC)."]}}